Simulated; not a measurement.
{"series": "Ions by the loss of X from Zr(NMe2)X2, in the gas", "what_changes": "the ligand X", "about": "These values are gathered from the members' own records, and the series may have further members that aren't given here. A pair of members is compared in the methods that have both. The methods disagree on it if two put it in opposite orders, each by more than any stated margin, and it's otherwise too close to tell if one is within that margin. Signs are counted likewise. A percentage is null where the mean size is within the margin. Agreement between methods doesn't show that they're right.", "quantities": [{"quantity": "the threshold at 0 K of dissociative attachment, with the electron on what is lost, in eV", "methods_and_checks": ["A threshold is the least energy that an electron has to bring for the parts at rest, with no barrier or resonance calculated, and a negative one means that the step gives out energy. Single points in PySCF, in a triple-zeta basis with diffuse functions (quadruple zeta for CCSD(T)), on ωB97X-D3(BJ) structures, with a shared spin–orbit shift and, unless the value is vertical, zero-point energy. A member may never have been made. Each ion has the lowest form that any start reached. Other isomers weren't searched for, and may lie lower. Thresholds of attachment aren't checked against measurements."], "members": [{"member": "e⁻ + ZrF2(NMe2) → ZrF(NMe2) + F⁻ (X = F)", "note": "The methods disagree on the spin of ZrF(NMe2): the singlet is lower in ωB97M-V, by up to 0.04 eV. The relaxed ZrF(NMe2) is taken as the triplet in every method.", "ωB97M-V": 3.73, "PBE0-D3(BJ)": 3.64, "r²SCAN-D4": 3.7, "B2GP-PLYP-D3(BJ)": 3.69, "CCSD(T)": 3.74}, {"member": "e⁻ + ZrCl2(NMe2) → ZrCl(NMe2) + Cl⁻ (X = Cl)", "note": "The methods disagree on the spin of ZrCl(NMe2): the singlet is lower in ωB97M-V, by up to 0.02 eV. The relaxed ZrCl(NMe2) is taken as the triplet in every method.", "ωB97M-V": 1.9, "PBE0-D3(BJ)": 1.85, "r²SCAN-D4": 1.85, "B2GP-PLYP-D3(BJ)": 1.98, "CCSD(T)": 1.97}, {"member": "e⁻ + Zr(NH2)2(NMe2) → Zr(NH2)(NMe2) + NH2⁻ (X = NH2, amido)", "note": "The methods disagree on the spin of Zr(NH2)(NMe2): the triplet is lower in PBE0-D3(BJ) and r²SCAN-D4, by up to 0.04 eV. The relaxed Zr(NH2)(NMe2) is taken as the singlet in every method. In ωB97M-V, Zr(NH2)(NMe2) is a mixture of spins (⟨S²⟩ is 0.56, against 0.00 for a pure singlet), and no energy is corrected for that.", "ωB97M-V": 3.82, "PBE0-D3(BJ)": 3.9, "r²SCAN-D4": 3.85, "B2GP-PLYP-D3(BJ)": 3.91, "CCSD(T)": 3.79}, {"member": "e⁻ + Zr(NMe2)(OH)2 → Zr(NMe2)(OH) + OH⁻ (X = OH, hydroxo)", "note": "The methods disagree on the spin of Zr(NMe2)(OH): the triplet is lower in PBE0-D3(BJ) and r²SCAN-D4, by up to 0.05 eV. The relaxed Zr(NMe2)(OH) is taken as the singlet in every method. In ωB97M-V, Zr(NMe2)(OH) is a mixture of spins (⟨S²⟩ is 0.56, against 0.00 for a pure singlet), and no energy is corrected for that.", "ωB97M-V": 3.99, "PBE0-D3(BJ)": 4.04, "r²SCAN-D4": 4.05, "B2GP-PLYP-D3(BJ)": 4.05, "CCSD(T)": 3.98}], "agreement": {"margin": 0.05, "all methods": {"on_each_member's_sign": {"agree": 4, "disagree": 0}, "on_each_pair's_order": {"agree": 5, "disagree": 0, "too_close_to_tell": 1}}, "PBE0-D3(BJ) against ωB97M-V": {"on_each_member's_sign": {"agree": 4, "disagree": 0}, "on_each_pair's_order": {"agree": 6, "disagree": 0}, "mean_difference": -0.0025, "mean_absolute_difference_as_percent_of_the_mean_size": 2.0, "mean_absolute_difference_in_changes_between_members_as_percent_of_their_mean_size": 9.6}, "r²SCAN-D4 against ωB97M-V": {"on_each_member's_sign": {"agree": 4, "disagree": 0}, "on_each_pair's_order": {"agree": 6, "disagree": 0}, "mean_difference": 0.0025, "mean_absolute_difference_as_percent_of_the_mean_size": 1.3, "mean_absolute_difference_in_changes_between_members_as_percent_of_their_mean_size": 6.1}, "B2GP-PLYP-D3(BJ) against ωB97M-V": {"on_each_member's_sign": {"agree": 4, "disagree": 0}, "on_each_pair's_order": {"agree": 6, "disagree": 0}, "mean_difference": 0.0475, "mean_absolute_difference_as_percent_of_the_mean_size": 2.0, "mean_absolute_difference_in_changes_between_members_as_percent_of_their_mean_size": 6.4}, "CCSD(T) against ωB97M-V": {"on_each_member's_sign": {"agree": 4, "disagree": 0}, "on_each_pair's_order": {"agree": 5, "disagree": 0, "too_close_to_tell": 1}, "mean_difference": 0.01, "mean_absolute_difference_as_percent_of_the_mean_size": 0.9, "mean_absolute_difference_in_changes_between_members_as_percent_of_their_mean_size": 5.0}}}, {"quantity": "the threshold at 0 K of dissociative ionisation, in eV", "methods_and_checks": ["A threshold is the least energy that an electron has to bring for the parts at rest, with no barrier or resonance calculated, and a negative one means that the step gives out energy. Single points in PySCF, in a triple-zeta basis with diffuse functions (quadruple zeta for CCSD(T)), on ωB97X-D3(BJ) structures, with a shared spin–orbit shift and, unless the value is vertical, zero-point energy. A member may never have been made. Each ion has the lowest form that any start reached. Other isomers weren't searched for, and may lie lower. The check that follows covers only the members that are marked as within it. On 16 measured thresholds of dissociative ionisation (of halomethanes, three hydrides and three carbonyls), ωB97M-V is off by a mean of 0.25 eV (2.1%), which passes the limit of 3% that was set beforehand, as do its trends."], "members": [{"member": "e⁻ + ZrF2(NMe2) → ZrF(NMe2)⁺ + F + 2 e⁻ (X = F)", "ωB97M-V": 13.06, "PBE0-D3(BJ)": 12.94, "r²SCAN-D4": 13.04, "B2GP-PLYP-D3(BJ)": 13.06, "CCSD(T)": 13.13}, {"member": "e⁻ + ZrCl2(NMe2) → ZrCl(NMe2)⁺ + Cl + 2 e⁻ (X = Cl)", "ωB97M-V": 11.62, "PBE0-D3(BJ)": 11.56, "r²SCAN-D4": 11.58, "B2GP-PLYP-D3(BJ)": 11.61, "CCSD(T)": 11.64}, {"member": "e⁻ + Zr(NH2)2(NMe2) → Zr(NH2)(NMe2)⁺ + NH2 + 2 e⁻ (X = NH2, amido)", "ωB97M-V": 10.15, "PBE0-D3(BJ)": 10.04, "r²SCAN-D4": 9.98, "B2GP-PLYP-D3(BJ)": 10.12, "CCSD(T)": 10.21}, {"member": "e⁻ + Zr(NMe2)(OH)2 → Zr(NMe2)(OH)⁺ + OH + 2 e⁻ (X = OH, hydroxo)", "ωB97M-V": 11.35, "PBE0-D3(BJ)": 11.2, "r²SCAN-D4": 11.21, "B2GP-PLYP-D3(BJ)": 11.35, "CCSD(T)": 11.45}], "agreement": {"margin": 0.05, "all methods": {"on_each_member's_sign": {"agree": 4, "disagree": 0}, "on_each_pair's_order": {"agree": 6, "disagree": 0}}, "PBE0-D3(BJ) against ωB97M-V": {"on_each_member's_sign": {"agree": 4, "disagree": 0}, "on_each_pair's_order": {"agree": 6, "disagree": 0}, "mean_difference": -0.11, "mean_absolute_difference_as_percent_of_the_mean_size": 1.0, "mean_absolute_difference_in_changes_between_members_as_percent_of_their_mean_size": 3.1}, "r²SCAN-D4 against ωB97M-V": {"on_each_member's_sign": {"agree": 4, "disagree": 0}, "on_each_pair's_order": {"agree": 6, "disagree": 0}, "mean_difference": -0.0925, "mean_absolute_difference_as_percent_of_the_mean_size": 0.8, "mean_absolute_difference_in_changes_between_members_as_percent_of_their_mean_size": 6.1}, "B2GP-PLYP-D3(BJ) against ωB97M-V": {"on_each_member's_sign": {"agree": 4, "disagree": 0}, "on_each_pair's_order": {"agree": 6, "disagree": 0}, "mean_difference": -0.01, "mean_absolute_difference_as_percent_of_the_mean_size": 0.1, "mean_absolute_difference_in_changes_between_members_as_percent_of_their_mean_size": 1.1}, "CCSD(T) against ωB97M-V": {"on_each_member's_sign": {"agree": 4, "disagree": 0}, "on_each_pair's_order": {"agree": 6, "disagree": 0}, "mean_difference": 0.0625, "mean_absolute_difference_as_percent_of_the_mean_size": 0.5, "mean_absolute_difference_in_changes_between_members_as_percent_of_their_mean_size": 2.8}}}, {"quantity": "the threshold at 0 K of dissociative attachment, with the electron on what remains, in eV", "methods_and_checks": ["A threshold is the least energy that an electron has to bring for the parts at rest, with no barrier or resonance calculated, and a negative one means that the step gives out energy. Single points in PySCF, in a triple-zeta basis with diffuse functions (quadruple zeta for CCSD(T)), on ωB97X-D3(BJ) structures, with a shared spin–orbit shift and, unless the value is vertical, zero-point energy. A member may never have been made. Each ion has the lowest form that any start reached. Other isomers weren't searched for, and may lie lower. Thresholds of attachment aren't checked against measurements."], "members": [{"member": "e⁻ + ZrF2(NMe2) → ZrF(NMe2)⁻ + F (X = F)", "ωB97M-V": 6.29, "PBE0-D3(BJ)": 6.28, "r²SCAN-D4": 6.43, "B2GP-PLYP-D3(BJ)": 6.35, "CCSD(T)": 6.22}, {"member": "e⁻ + ZrCl2(NMe2) → ZrCl(NMe2)⁻ + Cl (X = Cl)", "ωB97M-V": 4.57, "PBE0-D3(BJ)": 4.67, "r²SCAN-D4": 4.72, "B2GP-PLYP-D3(BJ)": 4.65, "CCSD(T)": 4.49}, {"member": "e⁻ + Zr(NH2)2(NMe2) → Zr(NH2)(NMe2)⁻ + NH2 (X = NH2, amido)", "note": "In the reference determinant of B2GP-PLYP-D3(BJ), Zr(NH2)(NMe2)⁻ is a mixture of spins (⟨S²⟩ is 0.98, against 0.75 for a pure doublet), which makes B2GP-PLYP-D3(BJ) less sure.", "ωB97M-V": 4.03, "PBE0-D3(BJ)": 4.01, "r²SCAN-D4": 4.0, "B2GP-PLYP-D3(BJ)": 4.11, "CCSD(T)": 3.95}, {"member": "e⁻ + Zr(NMe2)(OH)2 → Zr(NMe2)(OH)⁻ + OH (X = OH, hydroxo)", "note": "In the reference determinant of B2GP-PLYP-D3(BJ), Zr(NMe2)(OH)⁻ is a mixture of spins (⟨S²⟩ is 0.91, against 0.75 for a pure doublet), which makes B2GP-PLYP-D3(BJ) less sure.", "ωB97M-V": 5.22, "PBE0-D3(BJ)": 5.17, "r²SCAN-D4": 5.26, "B2GP-PLYP-D3(BJ)": 5.31, "CCSD(T)": 5.19}], "agreement": {"margin": 0.05, "all methods": {"on_each_member's_sign": {"agree": 4, "disagree": 0}, "on_each_pair's_order": {"agree": 6, "disagree": 0}}, "PBE0-D3(BJ) against ωB97M-V": {"on_each_member's_sign": {"agree": 4, "disagree": 0}, "on_each_pair's_order": {"agree": 6, "disagree": 0}, "mean_difference": 0.005, "mean_absolute_difference_as_percent_of_the_mean_size": 0.9, "mean_absolute_difference_in_changes_between_members_as_percent_of_their_mean_size": 6.2}, "r²SCAN-D4 against ωB97M-V": {"on_each_member's_sign": {"agree": 4, "disagree": 0}, "on_each_pair's_order": {"agree": 6, "disagree": 0}, "mean_difference": 0.075, "mean_absolute_difference_as_percent_of_the_mean_size": 1.8, "mean_absolute_difference_in_changes_between_members_as_percent_of_their_mean_size": 8.6}, "B2GP-PLYP-D3(BJ) against ωB97M-V": {"on_each_member's_sign": {"agree": 4, "disagree": 0}, "on_each_pair's_order": {"agree": 6, "disagree": 0}, "mean_difference": 0.0775, "mean_absolute_difference_as_percent_of_the_mean_size": 1.5, "mean_absolute_difference_in_changes_between_members_as_percent_of_their_mean_size": 1.2}, "CCSD(T) against ωB97M-V": {"on_each_member's_sign": {"agree": 4, "disagree": 0}, "on_each_pair's_order": {"agree": 6, "disagree": 0}, "mean_difference": -0.065, "mean_absolute_difference_as_percent_of_the_mean_size": 1.3, "mean_absolute_difference_in_changes_between_members_as_percent_of_their_mean_size": 2.2}}}]}